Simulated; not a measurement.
{"formula": "PbO", "space_group": "Pbcm", "property": "point defect", "of": {"defect": "N on O's site"}, "method": {"name": "HSE06 supercell at one k-point, with the atoms held where r²SCAN+rVV10 left them after a search in PBEsol, and corrected for its size", "program": "VASP 6.6.1, with our DFT code for the band gap and the permittivities, and pydefect 0.10.1 for the correction", "known_error": "Only two deep acceptors' levels were checked, which were 0.06 and 0.13 eV deeper than measured."}, "notes": ["Charges from +3 to −1 were calculated, in a supercell of 64 atoms whose images lie 11.1 Å apart. There, at one mean-value k-point, away from Γ, VASP relaxed 19 defect structures with PBEsol, and then, with r²SCAN+rVV10, the best at each charge that the defect held. A relaxation stops, often at its first step in the second functional, once it is predicted to gain under 4 meV more in the first or 8 meV in the second, and that gain is counted. One that runs out of steps may have up to 50 meV left. The size correction (after Kumagai and Oba) uses a static permittivity of 9 to over 200 by axis.", "Each charge's spin was chosen at a k-point that splits degenerate levels, and in PBEsol unless another came close there, so a higher one may be the true one. Only the nearest neighbours are listed, so longer bonds may be left out.", "In such a compound of Pb, HSE06's gap may be too wide as well as too narrow, and the levels' depths err with it.", "The remaining notes are on the crystal's structure and ground state.", "The crystal's relaxation began in space group Pca2_1 with 8 atoms in the primitive cell, and ended within 0.03 Å of the higher symmetry of space group Pbcm.", "The gap in r²SCAN+rVV10 is typically 20 to 30% too narrow, by our tests.", "With spin–orbit coupling a gap in r²SCAN+rVV10 is usually too narrow, so it needn't be nearer the real one than the gap without."], "caution": "Some of these results are doubtful; see the notes after them.", "values": {"host_band_gap_eV": 2.96, "stable_charges": null, "transition_levels": [{"charges": "+3/+2", "above_valence_band_eV": 1.12, "below_conduction_band_eV": 1.84}, {"charges": "+2/-1", "above_valence_band_eV": null, "below_conduction_band_eV": null}]}, "structure": {"cell": {"a": 5.93, "b": 5.508, "c": 4.706}, "sites": [["Pb", "4d", 0.2298, 0.0109, 0.25], ["O", "4d", 0.1329, 0.407, 0.25]], "relaxed_in": "r²SCAN+rVV10", "starting_structure": "a calculated one from the Materials Project"}, "ground_state": {"method": "r²SCAN+rVV10", "program": "our DFT code", "energy_above_hull_meV_per_atom": 0, "magnetic_order": "none"}, "notes_on_the_results": {"notes": ["VASP then ran HSE06 on five of the defect's structures and on the perfect cell, with the atoms held. Those are the states that were stable in r²SCAN or might become so, and the hybrid hasn't tested any other charge. The valence-band top is the perfect cell's highest level, moved by r²SCAN's step from its k-point to the true top, and the gap of 3.0 eV is HSE06's by our DFT code. These values leave out spin–orbit coupling, which narrows the ground state's gap by 0.12 eV.", "The study in r²SCAN has these doubts. The closed shell at a charge of +1 came out unstable beside a stable open one, from whose structure it wasn't started. So a lower form or spin of it may have been missed, and its energy and levels aren't settled. That charge may be the lowest in mid-gap, so the energy there isn't settled. The hybrid ran only on its structures, so a level beside a charge of +1 isn't settled here either.", "As the Fermi level rises through the gap, the defect's charge seems to go from +3 to +2, then −1. (+3/+2) lies 1.12 eV above the valence-band top and 1.84 eV below the conduction-band bottom. (+2/−1) isn't settled, and came out 1.19 eV above the valence-band top and 1.77 eV below the conduction-band bottom. It takes more than one electron at once, but there the charge +1 lies 0.06 eV higher and 0 lies 0.08 eV higher, so near that a negative U isn't shown.", "Counting from the valence-band top, the study from r²SCAN+rVV10's energies, in the same gap, has (+3/0) at 1.03 eV; (0/−1) at 1.13 eV. Not all of that study's levels are settled.", "At a charge of −1, it has 4 Pb at 2.24 to 2.36 Å, where O had 4 Pb at 2.23 to 2.46 Å. At a charge of +2, with one unpaired electron and 62% of the atoms' spin on one N, it has 1 O at 1.37 Å and 2 Pb at 2.30 to 2.56 Å, where O had 4 Pb at 2.23 to 2.46 Å (of which 2 Pb are now 2.48 to 3.41 Å away), and lies 0.9 Å off the site, and one O atom has moved 0.7 Å towards the defect's site. At a charge of +3, with two unpaired electrons and 86% of the atoms' spin on one N and one O, it has 1 O at 1.26 Å and 1 Pb at 2.57 Å, where O had 4 Pb at 2.23 to 2.46 Å (of which 3 Pb are now 2.51 to 3.74 Å away), and lies 1.3 Å off the site, and 2 Pb atoms have moved 0.7 Å away from the defect's site."]}, "run_times": {"this_property": ["Our DFT code, r²SCAN single point, 2 runs (8 atoms): 5 s (72 k-points) and 8 s (240 k-points) on 4 vCPUs (AMD EPYC 9R45).", "Our DFT code, r²SCAN single point with band energies, 4 runs (8 atoms): from 6 s (72 k-points, bands at 15 k-points) to 11 s (72 k-points, bands at 91 k-points) on 4 vCPUs, summing to 37 s.", "Our DFT code, r²SCAN single point with band energies (8 atoms, 72 k-points, bands at 49 k-points): 4 s on 16 vCPUs (AMD EPYC).", "Our DFT code, HSE06 single point with band energies (8 atoms, 64 k-points, bands at 5 k-points): 53 s on 16 vCPUs (AMD EPYC).", "Our DFT code, r²SCAN DFPT Γ-point phonons, permittivity and Born charges with their ground state (8 atoms, 96 k-points, further k-points of its own for the field's response): 1.8 min on 4 vCPUs (Intel Xeon Platinum 8375C).", "Our DFT code, r²SCAN DFPT Γ-point phonons with their ground state (8 atoms, 384 k-points): 72 s on 4 vCPUs (AMD EPYC 9R45).", "pydefect, finite-size charge corrections, 25 runs: 2 to 4 s each on 4 vCPUs, summing to 72 s.", "Its runs, timed or not, include those on the perfect crystal, and the semilocal search for the defect's structures."]}}